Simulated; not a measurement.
{"formula": "NaBa4Al2B8O18Br3", "space_group": "P4_2nm", "property": "orbital make-up of the electronic states", "method": {"name": "r²SCAN, with Löwdin's projections of the states", "program": "our DFT code", "known_error": "In our tests on 61 crystals, our DFT code and VASP agreed within 0.05 eV on a centre and 1 point on a share nine times in ten, but another choice of orbitals often changes a share by 10 to 60% of itself, and typically moves a centre by 0.1 eV, or by 0.3 for an early metal's d and 0.7 for a metal's p."}, "notes": ["Our DFT code projects the states on free atoms' orbitals, made orthogonal by Löwdin's method, and our own script averages over energy, so counts and shares are approximate.", "A shell's centre is the mean energy of the middle 80% of its filled states, over all its element's atoms, and its marks are the means around their 10% and 90% points. Its count includes its share of the bonds, so a formally empty shell has one too.", "What a shell has below the lowest energy that is counted, as in the 2s bands of N, O and F, is left out, so its count can be short.", "Energies are from the valence-band top, and states are counted down to −12 eV, or −17 for Ba 5p. A shell may have gaps between its marks, so its centre is a mean and needn't be a level. Weight in a distant band can pull a mark far out, and the centre too.", "The shares of the highest filled and the lowest empty state are means over any states that are degenerate with them. Those within 0.3 eV can differ, since a flatter band nearby can outweigh that state.", "The empty d shell of Ba is projected on for the shares, and not for the counts.", "The d shell of Ba is wide enough to take in part of the neighbours' states, so its weight in the filled states can be too high.", "These states are calculated without spin–orbit coupling, which would split Ba 5p and Br 4p.", "The remaining notes are on the crystal's structure and ground state.", "The gap in r²SCAN is typically 20 to 30% too narrow, by our tests."], "caution": "Some of these results are doubtful; see the notes after them.", "values": {"filled_shells": {"Ba 5p": {"electrons_per_atom": 6.0, "centre_eV": -11.54, "lower_mark_eV": -11.7, "upper_mark_eV": -10.8}, "Al 3p": {"electrons_per_atom": 0.7, "centre_eV": -4.94, "lower_mark_eV": -8.0, "upper_mark_eV": -2.5}, "B 2p": {"electrons_per_atom": 1.1, "centre_eV": -6.09, "lower_mark_eV": -8.2, "upper_mark_eV": -3.7}, "O 2p": {"electrons_per_atom": 5.0, "centre_eV": -3.98, "lower_mark_eV": -7.9, "upper_mark_eV": -1.8}, "Br 4p": {"electrons_per_atom": 5.7, "centre_eV": -1.89, "lower_mark_eV": -2.8, "upper_mark_eV": -1.0}}, "shares_within_0.3_eV_of_the_valence_band_top_percent": {"Br 4p": 95, "Ba 5d": 3, "O 2p": 1, "the rest": 1}, "shares_within_0.3_eV_of_the_conduction_band_bottom_percent": {"O 2p": 5, "Ba 5d": 5, "B 2p": 4, "Al 3p": 1, "Br 4p": 1, "the rest": 84}, "shares_of_the_highest_filled_state_percent": {"Br 4p": 95, "Ba 5d": 3, "O 2p": 1, "the rest": 1}, "shares_of_the_lowest_empty_state_percent": {"O 2p": 3, "Ba 5d": 3, "B 2p": 2, "Al 3p": 1, "the rest": 91}}, "structure": {"cell": {"a": 12.225, "c": 6.882}, "sites": [["Na", "2a", 0, 0, 0.0114], ["Ba", "8d", 0.0212, 0.2737, 0.3514], ["Al", "4c", 0.2057, 0.2057, 0.8443], ["B", "4c", 0.2724, 0.2724, 0.2161], ["B", "4c", 0.3192, 0.3192, 0.5483], ["B", "8d", 0.0308, 0.7699, 0.8137], ["O", "4c", 0.2037, 0.2037, 0.0999], ["O", "4c", 0.2513, 0.2513, 0.4234], ["O", "4c", 0.3006, 0.3006, 0.7507], ["O", "8d", 0.0599, 0.802, -0.0003], ["O", "8d", 0.0749, 0.2379, 0.7568], ["O", "8d", 0.11, 0.7494, 0.6767], ["Br", "2a", 0, 0, 0.4292], ["Br", "4b", 0, 0.5, 0.0845]], "relaxed_in": "r²SCAN", "starting_structure": "a measured one from the Crystallography Open Database"}, "ground_state": {"method": "r²SCAN", "program": "our DFT code", "energy_above_hull_meV_per_atom": 0, "magnetic_order": "none"}, "notes_on_the_results": {"notes": ["The highest energy at which Ba 5p holds most of the states is −11.26 eV, and the next band begins 1.90 eV above that.", "The rest of the states lies in shells that aren't named, such as most elements' outer s, or in no orbital, as between the atoms. At the conduction-band bottom it is so large that the named shells are a poor description. Most metals' empty p shells aren't projected on, so their neighbours' counts and shares take in part of that weight."]}, "run_times": {"this_property": ["Our DFT code, r²SCAN single point with density of states, 2 runs (72 atoms, 36 k-points, 200-point k-mesh for the density of states): 5.4 to 5.6 min each on 16 vCPUs (AMD EPYC).", "Of these, the runs added for the analysis of the shells (methods run: r²SCAN) used 86 vCPU-minutes.", "Of these, the runs added for the analysis of the band edges (methods run: r²SCAN) used 90 vCPU-minutes.", "A calculation may also rest on runs that weren't added for it."]}}